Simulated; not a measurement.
{"material": "amorphous Al₈₀Si₂₀ oxide", "nominal_atomic_percent": {"Al": 30.77, "O": 61.54, "Si": 7.69}, "how_its_cells_were_made": "The learned potential PET-MAD-S 1.6 cooled 6 melts of about 98 atoms (starting temperature 3200 to 3900 K) at 70 to 85 K/ps, with its pressure corrected to DFT's, to 45% of their starting temperature, and then to 300 K in a few ps. VASP, in r²SCAN+rVV10 without spin, then relaxed each glass's atoms and volume at 0 K. Springs kept the hot anions from pairing. So fast a quench leaves more disorder than a real glass has, and the composition may really crystallise or unmix.", "cell": "Number 4 of 6. One cell's values scatter about the glass's.", "atoms_in_the_cell": {"Al": 30, "O": 59, "Si": 7}, "structure": {"method": "A learned potential's quench, last relaxed in r²SCAN+rVV10 by our DFT code.", "cubic_cell_side_angstrom": 10.251, "positions_angstrom": {"Al": [[10.2, 1.39, 8.99], [1.17, 9.51, 7.63], [6.2, 8.73, 0.8], [0.7, 5.85, 0.78], [4.95, 2.99, 8.29], [4.57, 8.28, 3.59], [8.41, 6.32, 1.39], [6.69, 0.42, 9.18], [3.06, 7.89, 6.95], [8.51, 0.07, 6.82], [9.25, 3.64, 9.99], [1.68, 4.27, 8.47], [7.37, 7.78, 8.29], [6.33, 3.48, 5.33], [8.22, 5.5, 7.28], [4.41, 5.73, 4.44], [7.94, 1.24, 1.48], [8.82, 4.87, 4.65], [5.04, 5.94, 7.1], [2.95, 2.03, 1.36], [0.56, 8.79, 0.43], [3.03, 6.87, 9.7], [3.02, 9.41, 1.61], [2.61, 1.98, 7.09], [10.0, 7.41, 6.76], [6.4, 4.2, 2.44], [5.78, 5.75, 10.02], [3.5, 5.0, 1.72], [1.89, 6.37, 3.69], [7.57, 2.86, 7.72]], "O": [[0.56, 3.14, 9.27], [8.95, 6.99, 8.19], [2.15, 2.62, 5.56], [4.22, 6.12, 0.53], [4.12, 7.04, 5.82], [3.9, 6.86, 8.21], [7.97, 4.01, 6.23], [9.92, 7.31, 0.84], [8.8, 1.52, 7.79], [3.54, 6.84, 3.29], [5.5, 2.31, 4.31], [5.38, 9.41, 4.7], [6.9, 5.24, 1.07], [2.98, 0.53, 0.23], [7.34, 4.15, 3.9], [4.75, 4.62, 2.92], [4.75, 8.77, 1.79], [6.55, 2.5, 1.84], [6.01, 2.68, 6.88], [5.21, 4.81, 5.71], [9.21, 1.06, 2.62], [9.11, 6.21, 5.84], [1.34, 7.59, 7.44], [0.78, 0.23, 4.23], [2.36, 9.37, 6.01], [8.27, 4.26, 8.67], [7.33, 10.12, 0.48], [9.49, 4.9, 0.9], [1.7, 5.66, 9.59], [4.03, 1.25, 8.01], [2.26, 8.11, 0.47], [6.39, 2.13, 9.14], [2.52, 5.11, 4.75], [9.84, 9.21, 6.67], [6.51, 7.41, 9.79], [7.58, 0.65, 5.5], [0.19, 9.81, 9.31], [7.9, 8.65, 4.33], [5.94, 6.92, 3.85], [3.38, 3.55, 0.75], [8.94, 1.96, 0.13], [7.37, 9.51, 7.97], [3.17, 3.45, 8.02], [5.42, 4.74, 8.62], [4.2, 1.21, 2.27], [1.46, 2.0, 2.23], [1.0, 4.62, 6.91], [7.39, 7.81, 1.87], [2.97, 9.27, 3.43], [1.78, 5.55, 2.1], [1.03, 9.79, 1.78], [6.72, 0.38, 2.96], [5.2, 9.74, 9.55], [0.15, 4.19, 4.43], [8.58, 6.23, 3.24], [1.05, 7.73, 4.38], [1.27, 1.07, 7.75], [2.9, 9.2, 8.36], [6.7, 6.56, 7.22]], "Si": [[0.51, 0.82, 2.73], [5.59, 1.6, 2.92], [7.43, 7.38, 3.47], [3.76, 0.07, 9.1], [1.43, 4.06, 5.43], [1.74, 9.22, 4.51], [6.87, 9.93, 4.47]]}}, "density": {"method": "The volume that VASP's r²SCAN+rVV10 gave after the learned potential's quench.", "known_error": "It was 4% from the measured density (root mean square) in 45 oxide glasses and dense films.", "g_per_cm3": 3.01}, "thermal_conductivity": {"method": "Calculated by the harmonic theory of Allen and Feldman, in r²SCAN+rVV10 without spin, by our plane-wave PAW DFT code. That relaxed the cell's atoms again at its volume, to 0.003 eV/Å, and found its force constants by perturbation theory, at 500 eV and Γ. They were interpolated to 4×4×4 wavevectors, with the long-ranged forces of the Born charges. A mode's diffusivity sums its couplings to the others by the heat flux, and we gave that sum's delta function a Gaussian's standard deviation of 1.6 meV, which is four spacings of the lower half of the modes. The modes have Bose–Einstein statistics, and the structure is frozen at every temperature. Anharmonicity, the long free paths of sound waves, any electrons' heat and a film's interfaces are left out.", "known_error": "It usually reads low, and it failed its check on films. For about 55 bulk oxide glasses at room temperature, it gave a median 0.8 of the measured value, and 0.65 to 1.1 for eight in ten. About a quarter of those were measured as diffusivities, which we multiplied by our own heat capacities. For 19 oxide and nitride films the median was 0.8 too, but that range was 0.5 to 1.6, and it predicted the changes between one laboratory's films no better than assuming none. In–Zn and In–Ga–Zn oxides read 0.45 to 0.75, and no oxide of Hf or Zr could be checked. Other temperatures are nearly unchecked, and the cold values can be much lower still, as Si₃N₄'s was at 100 K.", "at_300_k_w_per_m_k": 1.26, "along_x_y_and_z_at_300_k_w_per_m_k": [1.3, 1.31, 1.17], "by_temperature_w_per_m_k": {"100 K": 0.48, "150 K": 0.759, "200 K": 0.976, "250 K": 1.14, "300 K": 1.26, "400 K": 1.42, "500 K": 1.51, "600 K": 1.57}}, "dielectric_response": {"method": "Perturbation theory in r²SCAN+rVV10 by our DFT code, on a shifted 2×2×2 mesh, with the ions' part from the harmonic modes at Γ. One soft mode can dominate that part in a cell.", "known_error": "These weren't themselves checked against measurements. In 356 oxide cells both constants were a median 2% above those of a method in VASP, whose static constant erred by about 25% against measured oxides. That one was 1.6 to 1.8 times too high for five of nine films with much La or Zr, and only 0.4 to 0.6 of the four highest measured constants, those of Nb₂O₅, SrTa₂O₆, LaLuO₃ and a bismuth borate.", "electronic_dielectric_constant": 2.68, "static_dielectric_constant": 6.78, "mean_born_charges_e": {"Al": 2.76, "O": -1.77, "Si": 3.1}}, "run_times": ["r²SCAN+rVV10 relaxation, perturbation theory with a field and Allen–Feldman sums in our DFT code (96 atoms): 302 s on 16 vCPUs (AMD EPYC)."]}